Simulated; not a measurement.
{"formula": "Fe3OF5", "space_group": "P1", "property": "band gap", "method": {"name": "HSE06, without phonons or spin–orbit coupling", "program": "dft", "known_error": "In our tests on 44 magnetic insulators of 3d metals, HSE06 missed the measured gap, mostly an edge of absorption, by 0.7 eV on average, and was usually too wide."}, "notes": ["The least direct gap is taken within one spin.", "Coordinates of k are in the reciprocal axes of the conventional cell.", "The remaining notes are on the crystal's structure and ground state.", "r²SCAN+U can choose the wrong magnetic order, or give one to a crystal that really has none."], "caution": "The crystal's structure or ground state is in some doubt; see the notes after the results.", "values": {"band_gap_eV": 1.51, "gap_type": "between opposite spins", "valence_top_at": "zone-boundary point k = (0.5, 0.5, −0.5)", "conduction_bottom_at": "zone-boundary point k = (0.5, 0, 0)", "least_direct_gap_eV": 1.55, "least_direct_gap_at": "zone-boundary point k = (0.5, 0, 0)", "sizes_of_the_largest_moments_within_atomic_spheres_μB": {"Fe": 3.92, "O": 0.2}}, "structure": {"cell": {"a": 4.697, "b": 5.684, "c": 7.961, "alpha": 91.7, "beta": 90.36, "gamma": 90.05}, "sites": [["Fe", "1a", 0, 0, 0], ["Fe", "1a", 0.0093, 0.6822, 0.6903], ["Fe", "1a", 0.4446, 0.5207, 0.0205], ["Fe", "1a", 0.4815, 0.8362, 0.3348], ["Fe", "1a", 0.4958, 0.1898, 0.665], ["Fe", "1a", 0.9914, 0.3646, 0.3259], ["O", "1a", 0.2008, 0.7075, 0.8915], ["O", "1a", 0.2903, 0.5424, 0.2316], ["F", "1a", 0.1818, 0.0434, 0.2363], ["F", "1a", 0.1816, 0.3962, 0.5835], ["F", "1a", 0.2754, 0.8891, 0.5708], ["F", "1a", 0.2944, 0.2201, 0.9048], ["F", "1a", 0.6881, 0.1575, 0.4308], ["F", "1a", 0.6919, 0.8, 0.0929], ["F", "1a", 0.6956, 0.4874, 0.775], ["F", "1a", 0.7748, 0.3083, 0.0873], ["F", "1a", 0.7914, 0.6632, 0.4623], ["F", "1a", 0.7918, 0.9746, 0.7558]], "relaxed_in": "r²SCAN+U (U = 2.5 eV on Fe)", "starting_structure": "a calculated one from the Alexandria database"}, "ground_state": {"method": "r²SCAN+U", "program": "dft", "energy_above_hull_meV_per_atom": 37, "band_gap_eV": 0.91, "magnetic_order": "ferrimagnetic"}, "notes_on_the_results": {"notes": ["The valence top is in the spin of the positive moments, and the conduction bottom in the other.", "The remaining notes are on the crystal's structure and ground state.", "Another structure of this formula, one from the Materials Project in space group C2/m, lies 23 meV per atom below the crystal."]}, "run_times": {"this_property": ["HSE06 single point with band energies (18 atoms, 40 k-points, bands at 4 k-points, spin-polarised): 3.4 min on 16 vCPUs (Intel Xeon)."]}}